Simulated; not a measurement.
{"formula": "Mn3TeS8", "space_group": "R-3m", "property": "plasma frequency and Fermi velocity", "method": {"name": "r²SCAN+rVV10", "program": "The DFT code and BoltzTraP2 26.3.1", "known_error": "In our tests on 28 metals, its plasma frequencies missed the measured ones by 13% in the median and were mostly too high, most of all in the magnets Fe and FeSn, at 1.7 and 2.6 times the measured."}, "notes": ["BoltzTraP2 interpolated the bands from 256 irreducible k-points. The sums over the Fermi surface are at 300 K, without spin–orbit coupling. The plasma frequency is Drude's, unscreened. All electrons are taken to have one mean free path λ, which isn't calculated. Correlations that make electrons heavier are left out.", "These are the figures of the magnetic order that is given, and can change much with that order.", "The remaining notes are on the crystal's structure and ground state.", "Without a U, r²SCAN+rVV10 can turn an insulating sulfide or selenide with moments into a metal, as r²SCAN did GaV₄S₈ in our tests, though most such metals had no gap in HSE06 either.", "r²SCAN+rVV10 can give a metal moments that are too large, or that the real one lacks, and can choose the wrong order."], "values": {"plasma_frequency_eV": 1.5, "rms_fermi_velocity_1e5_m_per_s": 2.74, "resistivity_times_mean_free_path_1e-16_ohm_m2": 63.7, "lowest_plasma_frequency_eV": 1.26, "highest_plasma_frequency_eV": 1.61, "resistivity_times_mean_free_path_along_best_axis_1e-16_ohm_m2": 56.9, "resistivity_times_mean_free_path_along_worst_axis_1e-16_ohm_m2": 83.8, "spin_polarisation_of_current_percent": 100}, "structure": {"cell": {"a": 6.928, "c": 17.266}, "sites": [["Mn", "9d", 0.5, 0, 0.5], ["Te", "3b", 0, 0, 0.5], ["S", "6c", 0, 0, 0.2423], ["S", "18h", 0.1536, 0.8464, 0.0872]], "relaxed_in": "r²SCAN+rVV10", "starting_structure": "a calculated one from the Alexandria database"}, "ground_state": {"method": "r²SCAN+rVV10", "program": "dft", "energy_above_hull_meV_per_atom": 59, "magnetic_order": "ferromagnetic"}, "notes_on_the_results": {"notes": ["The plasma frequency is 1.61 eV in the ab plane and 1.26 along c, with a root mean square of 1.50.", "The resistivity times λ is 56.9 × 10⁻¹⁶ Ω m² in the ab plane and 83.8 along c, with a harmonic mean of 63.7.", "The mean plasma frequency is 1.50 eV for the majority spin and 0.00 eV for the minority spin, which add in squares. In these sums the two spins have 0.23 and 0.00 states per eV and atom. With one relaxation time, the current's spin polarisation is 100%, in favour of the majority spin.", "The remaining notes are on the crystal's structure and ground state.", "The crystal's relaxation began in space group C2/m with 12 atoms in the primitive cell, and ended within 0.03 Å of the higher symmetry of space group R-3m."]}, "run_times": {"this_property": ["r²SCAN+rVV10 single point with band energies, 3 runs (12 atoms, 392 k-points, spin-polarised): from 30 s (bands at 88 k-points) to 46 s (bands at 320 k-points) on 16 vCPUs (AMD EPYC), summing to 1.8 min.", "BoltzTraP2, band interpolation and Boltzmann transport, 2 runs (12 atoms, 7 bands): 3 s (88 irreducible k-points) and 4 s (256 irreducible k-points) on 4 vCPUs (Intel Xeon).", "Together these used 29 vCPU-minutes."]}}